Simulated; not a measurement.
{"formula": "Mg5Ni4Ag", "space_group": "P4/mmm", "property": "magnetic moments under pressure", "method": {"name": "r²SCAN, from cells of slightly less and more volume with the shape and atoms relaxed, at 0 K", "program": "dft", "known_error": "In our tests of r²SCAN on three strongly magnetic metals, the net moment's fall with pressure was within 12% of the measured one in two of them, but three times too small in YFe₂, and in 29 crystals whose d ln m/d ln V was 1 or more, another meta-GGA found no magnetic order in half, and typically differed by a factor of two in the rest."}, "caution": "The crystal's structure or ground state is in some doubt; see the notes after the results.", "structure": {"cell": {"a": 3.015, "c": 16.045}, "sites": [["Mg", "1a", 0, 0, 0], ["Mg", "2g", 0, 0, 0.1884], ["Mg", "2g", 0, 0, 0.3784], ["Ni", "2h", 0.5, 0.5, 0.0936], ["Ni", "2h", 0.5, 0.5, 0.2818], ["Ag", "1d", 0.5, 0.5, 0.5]], "relaxed_in": "r²SCAN", "starting_structure": "a calculated one from the Alexandria database"}, "values": {"log_moment_slope_with_log_volume": 4.47, "hydrostatic_bulk_modulus_GPa": 88.1}, "ground_state": {"method": "r²SCAN", "program": "dft", "energy_above_hull_meV_per_atom": 52, "magnetic_order": "antiferromagnetic", "kind_of_order_is_decided_in_this_method": false}, "notes_on_the_results": {"notes": ["With 2% less and more volume (steps of 0.02 in ln V), and the shape and atoms relaxed, in the same magnetic order, the pressure changes by +1.84 and −1.68 GPa, which is a bulk modulus of 88.1 GPa. Each 1% of volume changes a by 0.34% and c by 0.32%.", "The integral of the spin density's size, which is 0.12 μB per atom, changes by −8.82% when squeezed and by +9.05% when stretched, so d ln m/d ln V is 4.47.", "The remaining notes are on the crystal's structure and ground state.", "The magnetic order is undecided, since the lowest states are too close to rank with confidence. DFT often gives a metal weak moments that the real one lacks, so this one's may not be real."]}, "run_times": {"this_property": ["r²SCAN relaxation in a fixed cell, 7 runs (20 atoms, 288 k-points, spin-polarised): from 44 s (1 step) to 3.5 min (3 steps) on 16 vCPUs (Intel Xeon), summing to 10 min."]}}